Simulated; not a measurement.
{"formula": "Ra2NpPuO6", "space_group": "Fm-3m", "property": "magnetic ground state among collinear orders", "method": {"name": "r²SCAN", "program": "dft", "known_error": "On compounds of Ce, Yb and the actinides in our tests, it told rightly whether a magnet has a net moment or is an antiferromagnet in 29 of 41, and gave moments to 30 of 43 that have no magnetic order."}, "notes": ["The moments are spins alone, and a site's is that within a sphere whose radius is about 0.4 of its atom's shortest bond.", "The values with spin–orbit coupling rest on a further run, with no atom moved and the spins started along c. All the others leave it out. A small change in an actinide's spin doesn't show that the coupling matters little.", "Nearly all the compounds of Ra from which the hull is built are copies of like elements' compounds, so a missing competing phase is likelier than usual.", "A partly filled 5f shell has several states in r²SCAN, and a calculation can end in one that is up to 0.1 eV per atom above the lowest, with another gap and another ranking of the magnetic orders.", "The moments on neptunium and plutonium are the spins alone, without the orbital moment, which opposes the spin and is usually as large or larger. The real moments on neptunium and plutonium, and their order, may be quite different, or they may vanish.", "r²SCAN puts the filled 5f levels of neptunium and plutonium too high and the empty ones too low, so the real gap may be much wider than r²SCAN's, as it was by 1.5 to 2 eV in our tests of three dioxides."], "caution": "Some of these results are doubtful; see the notes after them.", "structure": {"cell": {"a": 8.907}, "sites": [["Ra", "8c", 0.25, 0.25, 0.25], ["Np", "4a", 0, 0, 0], ["Pu", "4b", 0.5, 0.5, 0.5], ["O", "24e", 0.2503, 0, 0]], "relaxed_in": "r²SCAN", "starting_structure": "a guess, made by putting other elements into another crystal's structure, with its cell estimated from like compounds, by learned potentials and a fit to DFT's volumes"}, "values": {"magnetic_order": "antiferromagnetic", "kind_of_order_is_decided_in_this_method": false, "net_moment_μB_per_formula_unit": 0.0, "site_moments_μB": {"Np": [2.57, -2.57], "Pu": [3.55, -3.55]}, "with_spin_orbit": {"sizes_of_spin_moments_μB": {"Np": 2.42, "Pu": 3.38}}, "without_it_on_the_same_k_points": {"sizes_of_spin_moments_μB": {"Np": 2.57, "Pu": 3.55}}, "list_of_orders_from_another_structure_or_filling": [{"order": "the ground state's order (spins opposed in half of the Np–Pu pairs at 4.43 Å and half of the Np–Np pairs at 6.27 Å)", "energy_meV_per_magnetic_atom": -357}, {"order": "spins opposed in 2/3 of the Np–Pu pairs at 4.43 Å and 2/3 of the Np–Np pairs at 6.27 Å", "energy_meV_per_magnetic_atom": -325}, {"order": "spins opposed in 1/3 of the Np–Pu pairs at 4.43 Å and 2/3 of the Np–Np pairs at 6.27 Å", "energy_meV_per_magnetic_atom": -322}, {"order": "parallel spins", "energy_meV_per_magnetic_atom": 0}, {"order": "Np opposed to Pu (spins opposed in all of the Np–Pu pairs at 4.43 Å and none of the Np–Np pairs at 6.27 Å)", "energy_meV_per_magnetic_atom": 51}]}, "ground_state": {"method": "r²SCAN", "program": "dft", "energy_above_hull_meV_per_atom": 11}, "notes_on_the_results": {"notes": ["A run with spin–orbit coupling can settle in several states, so it was started both afresh and from the saved density of a run without the coupling. The start from the density gives the values with the coupling, since it ended 65 meV per Np or Pu atom below the fresh start, which had a gap of 0.56 eV. These starts can't rule out a still lower state. Each run that read the density was on the DFT code, and its time includes a repeat of the run that saved it.", "By their coarse meshes of k-points, the list's energies can be several meV off.", "The magnetic order is undecided, since the lowest states are too close to rank with confidence. One of them has a net moment of 7.0 μB per formula unit, and the values are for another. Spins are opposed in half of the Np–Pu pairs at 4.45 Å and in half of the Np–Np pairs at 6.30 Å. The spins form (111) layers 2.6 Å apart, two up and two down. The pairs that O bridges at over 140° are Np–O–Pu at 4.45 Å (180°), half opposed.", "This is the lowest state found from 15 collinear starts. The list's distances and energies, per Np or Pu atom, are from rougher runs with fewer k-points, on the structure to which parallel spins first relaxed. With the two compared states relaxed and with the full k-points, this state lies 0.8 meV per Np or Pu atom below parallel spins. The gap depends on the order: in r²SCAN and on the same k-points, another state, with a net moment of 7.0 μB per formula unit, has a gap that is 0.16 eV narrower. The list leaves out further states, from −201 up. In the list, the states at 0 and +51 are metals.", "Parallel spins gain 378 meV per Np or Pu atom on leaving the crystal's symmetry, under which the electrons share a degenerate level's orbitals equally. That comes from filling some of those orbitals rather than others, together with the distortion, and mostly from the filling if the atoms hardly move. The comparison of the orders allows for it.", "Spin–orbit coupling, which the search of orders leaves out, splits an f shell's levels by itself, so the real crystal may gain nothing by distorting.", "In its magnetic order, a distortion strains the crystal by up to 0.3% and shifts atoms by up to 0.05 Å, which is averaged out in the structure that is given.", "The list is from before parallel spins gained 378 meV per Np or Pu atom, so its differences hold much of that gain, and aren't couplings of the spins."]}}